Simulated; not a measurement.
{"formula": "K4Cu3Br10", "space_group": "I4/mmm", "property": "magnetic ordering temperature, exchange couplings and magnons", "method": {"name": "r²SCAN linear response, with a classical Monte Carlo", "program": "The DFT code and UppASD 6.0.2"}, "notes": ["These values belong to the calculated collinear order, which may well not be the real one, and another order would have others.", "The spins are turned slightly, with all the electrons free to relax, and the energy is mapped on E = −Σ J e·e over pairs of unit vectors, so a positive J favours parallel spins.", "The response leaves out the U with which the crystal was relaxed.", "The model leaves out anisotropy, which can hold a collinear order against a small gain.", "The Curie–Weiss temperature is much rougher than an ordering temperature, and can have the wrong sign where couplings compete.", "A coupling's neighbours are the number of such pairs that an atom of its first site has, on average.", "An element's sites are numbered as they come in the structure.", "The remaining notes are on the crystal's structure and ground state.", "r²SCAN+U+rVV10 can choose the wrong magnetic order, or give one to a crystal that really has none."], "caution": "Some of these results are doubtful; see the notes after them.", "values": {"curie_temperature_K": null, "mean_field_temperature_K": 30, "curie_weiss_temperature_K": 7.1, "model_keeps_the_order": false, "magnon_bandwidth_meV": null, "mean_spins_with_what_they_induce_μB": {"Cu1": 0.14, "Cu2": 0.31}, "chief_couplings": [{"pair": "Cu1–Cu1", "distance_Å": 5.05, "neighbours": 4, "spins": "parallel", "J_meV": -0.24}, {"pair": "Cu2–Cu2", "distance_Å": 5.05, "neighbours": 4, "spins": "parallel", "J_meV": 0.85}, {"pair": "Cu2–Cu2", "distance_Å": 7.14, "neighbours": 4, "spins": "parallel", "J_meV": -0.31}, {"pair": "Cu2–Cu2", "distance_Å": 8.66, "neighbours": 4, "spins": "parallel", "J_meV": 0.01}, {"pair": "Cu2–Cu2", "distance_Å": 10.34, "neighbours": 1, "spins": "parallel", "J_meV": -0.6}, {"pair": "Cu2–Cu2", "distance_Å": 11.5, "neighbours": 4, "spins": "parallel", "J_meV": 0.62}, {"pair": "Cu1–Cu2", "distance_Å": 5.17, "neighbours": 2, "spins": "opposed", "J_meV": -0.96}, {"pair": "Cu1–Cu2", "distance_Å": 7.23, "neighbours": 8, "spins": "opposed", "J_meV": -0.54}]}, "structure": {"cell": {"a": 5.051, "c": 36.461}, "sites": [["K", "4e", 0, 0, 0.3004], ["K", "4e", 0, 0, 0.4315], ["Cu", "2a", 0, 0, 0], ["Cu", "4e", 0, 0, 0.1417], ["Br", "4c", 0, 0.5, 0], ["Br", "4e", 0, 0, 0.0692], ["Br", "4e", 0, 0, 0.2115], ["Br", "8g", 0, 0.5, 0.1374]], "relaxed_in": "r²SCAN+U+rVV10 (U = 3 eV on Cu)", "starting_structure": "a calculated one from the Alexandria database"}, "ground_state": {"method": "r²SCAN+U+rVV10", "program": "dft", "energy_above_hull_meV_per_atom": 40, "magnetic_order": "ferromagnetic", "kind_of_order_is_decided_in_this_method": false}, "notes_on_the_results": {"notes": ["No d or f shell in it has a moment of over 0.25 μB, so the model takes the atoms with the largest moments for its spins. Such moments needn't act as rigid spins, so its temperatures may be far off.", "An oxide or a halide without a gap is often a false metal, whose couplings can be far from the real crystal's.", "In this calculation it is a metal.", "All of one atom's couplings add up to: Cu1 +6.16, Cu2 +8.28 meV. In such a sum each counts as positive where it favours this order. The model fades them out between 12 and 24 Å, and each sum is of the faded ones, though the chief couplings are given whole. In the model, parallel spins lie 4.3 meV per spin above this order, with the structure held.", "Cooled in UppASD, the model ends in another collinear order, 0.01 meV per spin below this order. That gain is 0.1% of the cooled state's energy. In that state the Cu2–Cu2 pairs at 8.66 Å that are parallel in this order have a mean cosine of −1.00, and the Cu2–Cu2 pairs at 11.23 Å that are parallel in this order have a mean cosine of −1.00.", "In a classical Monte Carlo (UppASD) the cooled state orders at 21 K, against 30 K in mean field. Since that state isn't the collinear order that was calculated, only the mean-field figure, which is nearly the same for both, is given as a value. In one direction its order has next to no stiffness, since its layers or chains are hardly coupled or since couplings cancel, and a lone layer or chain of such spins never quite orders. So the Monte Carlo's figure is only an estimate: the temperature at which the order spreads across the finite sample that was simulated, or across one of its layers. Whether and where the real crystal orders would depend on its anisotropy and on quantum fluctuations, which are left out. In a ferrimagnet the Curie–Weiss temperature describes only the susceptibility far above the transition, and says little about the transition itself.", "The response is on a k-mesh of 200 points, with a smearing of 0.1 eV.", "A metal's distant couplings converge slowly. In our test on 142 metals of up to 16 atoms, by the force theorem, a k-mesh 1.5 times as fine, with the couplings faded out by 36 Å, changed the mean-field temperature by a median 1%. It changed those stiffnesses and magnon speeds that we would give as values by a median 3%, and one in ten by over 14%, and it reversed the order's stability against small turns in 9 of the metals.", "The remaining notes are on the crystal's structure and ground state.", "The magnetic order is undecided, since the lowest states are too close to rank with confidence.", "The crystal comes out as a metal with its U, which suits insulators: a U favours moments, and an order of charges or orbitals that would open a gap can be missed."]}, "run_times": {"this_property": ["r²SCAN single point (17 atoms, 49 k-points, spin-polarised, light settings): 17 s on 4 vCPUs (AMD EPYC).", "r²SCAN single point with exchange couplings (17 atoms, 200 k-points, spin-polarised): 9.6 min on 16 vCPUs (Intel Xeon).", "UppASD, classical Heisenberg Monte Carlo temperature scan with the model's ground state and spin waves (3 spins and 569 couplings per cell, supercells of some thousands of spins): 8.1 min on 2 vCPUs (AMD EPYC).", "Together these used 2.9 vCPU-hours."]}}